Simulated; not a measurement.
{"material": "amorphous SiO₂/largely crystalline HfO₂ with an oxide layer of 75% Pm and 25% Mg", "family": "dipole layers between amorphous silica and largely crystalline hafnia", "design": {"dopant": "Pm", "codopant": "Mg", "share": 25}, "added_cations_1e14_per_cm2": {"Mg": 1.81, "Pm": 5.44}, "method": "Learned potentials made this structure. NEP89 quenched the two films, and PET-MAD relaxed them, and then, with every mass set to 25 u, melted the middle of the stack at 5000 K, held it at 3200 K for 4.5 ps, cooled it to 1400 K in 9 ps and then to 100 K, and relaxed it. r²SCAN in our DFT code at 500 eV (PAW, Γ point, dipole correction) then relaxed it for up to 12 steps, towards 0.12 eV/Å. Atoms tagged 0 stayed where the potentials put them, and those tagged 2 moved as one body. The undoped stacks' and crystalline oxides' values were calculated beforehand in our DFT code, with the same PAW files. A threshold shift is the vacuum step of a blank, which is the same stack with a layer of HfO₂, less this stack's. The learned potential is poor for open 4f shells, so it melted La in place of Pm, and only the DFT relaxation tells the two apart. There Pm is trivalent, with its 4f electrons held in the core, so their levels are left out of the gap.", "check_against_measurements": "This method missed its check: for six elements, differences between mean shifts were 0.32 V off, where 0.25 was allowed and predicting no change gives 0.44. That supports a large change's direction, and not its size. The other quantities are unchecked. No measured shift was compared for Pm.", "limits": "There is no silicon channel, gate metal or fixed charge, and the layer was put at the interface by hand. The potentials have no explicit long-range electrostatics. PET-MAD's energies favour large dipoles more than r²SCAN's do, so it probably exaggerates differences between layers. The slab's free faces can set its gap. The melt's height is fixed by an assumed volume for each oxide, which the added thickness mostly repeats.", "note": "This is one small glass. Its step scatters from glass to glass by 0.6 to 1.2 V, depending on the layer, so only the mean of many is a prediction. A state's shares are as our DFT code divides it among the atoms, and another division would give other shares.", "caution": "Some of these results are doubtful; see the notes after them.", "zero_of_the_shifts": "The blank only adds HfO₂ to HfO₂, which should shift nothing, yet its vacuum step lies 0.26 ± 0.05 V from that of the stack with no layer, for an unknown cause. So the zero of these shifts is unsure by about that much, and those from the blank were mostly more negative than the measured ones.", "threshold_shift_of_all_cells_V": {"mean": -0.619, "standard_error": 0.078, "cells": 128, "mean_from_the_stack_with_no_layer": -0.355}, "r2SCAN": {"vacuum_step_hafnia_less_silica_eV": -0.212, "slab_gap_eV": 3.666, "highest_filled_state_shares": {"O": 0.95, "Si": 0.01, "Hf": 0.01, "Pm": 0.03, "Mg": 0.01}, "lowest_empty_state_shares": {"O": 0.67, "Si": 0.21, "Hf": 0.01, "Pm": 0.05, "Mg": 0.06}, "threshold_shift_V": -1.064, "largest_force_left_eV_per_angstrom": 0.091, "dopants": {"Mg": {"effective_coordination_number": 3.6, "oxygen_bond_angstrom": 2.007, "share_of_its_oxygens_on_Si": 0.33, "share_of_its_oxygens_on_Hf": 0.33}, "Pm": {"effective_coordination_number": 5.66, "oxygen_bond_angstrom": 2.399, "share_of_its_oxygens_on_Si": 0.36, "share_of_its_oxygens_on_Hf": 0.57}}, "Si_O_Si_bridges": 43, "oxygens_on_one_Si": 10, "O_O_bonds": 0}, "structure_from_the_learned_potentials": {"cell_angstrom": [10.5, 10.5, 29.0], "elements": "O O O O O O Si O Si Si Si O O O O O Si Si Si O O O O O O Si Si Si O O O Si O O O O Si O O O O Si O O O O Si Si O O Si Si O O Si O O O O O Si Si Si Si O O O Si O O O Si O O Hf O O Hf Hf Hf O O O Hf O O O O Hf O O O Hf O O Hf O O O O Hf O Hf O O Hf O O O O O O Hf Hf Hf O Hf Hf O O O Hf Hf O Hf O O O Hf O Hf O O O O O O O O Hf Hf O O Hf O Pm Pm O O O Pm O Pm Pm O Mg O Mg Pm O O O O", "tags": "0100011001001011101011011001110111101000011011110111000011000001101010102222111211211221221221212221112212222111221111111222111212112121212222111111111111111111111", "positions_angstrom": [[2.609, 7.785, 8.214], [6.742, 5.029, 11.694], [5.663, 5.964, 8.431], [4.306, 8.141, 6.266], [8.296, 1.01, 6.103], [4.032, 8.592, 11.319], [9.284, 2.226, 11.184], [8.242, 5.737, 7.426], [5.286, 4.387, 8.365], [1.238, 1.549, 13.097], [10.488, 8.053, 6.38], [6.395, 3.799, 7.356], [1.194, 1.992, 9.548], [2.153, 3.563, 5.646], [5.794, 3.655, 9.741], [1.251, 9.881, 9.311], [2.438, 4.788, 11.171], [8.825, 5.439, 5.94], [1.301, 8.273, 9.036], [3.838, 4.085, 7.703], [4.363, 1.264, 9.886], [3.303, 6.143, 11.175], [0.274, 1.742, 5.936], [7.719, 2.549, 11.508], [3.702, 2.208, 19.909], [6.728, 1.001, 6.433], [0.624, 3.317, 6.18], [5.558, 9.038, 11.78], [7.684, 6.797, 9.737], [9.674, 0.732, 10.652], [6.477, 1.127, 8.061], [5.534, 0.319, 9.233], [8.908, 6.699, 18.239], [6.149, 10.049, 10.566], [5.189, 2.656, 12.023], [6.797, 8.0, 7.45], [0.556, 3.489, 9.308], [1.538, 8.068, 5.862], [9.853, 0.628, 8.13], [2.889, 5.972, 6.191], [6.051, 10.086, 6.009], [2.752, 7.629, 11.638], [9.578, 3.35, 10.015], [4.785, 4.361, 5.286], [2.721, 1.541, 12.126], [3.308, 3.585, 10.548], [3.837, 2.181, 11.119], [0.278, 0.639, 9.429], [9.567, 6.902, 5.642], [1.16, 4.769, 10.109], [9.398, 9.456, 16.408], [7.502, 6.464, 11.317], [9.976, 4.324, 5.61], [4.895, 9.647, 8.33], [7.15, 6.618, 8.243], [6.222, 2.207, 5.449], [1.789, 4.563, 12.599], [1.43, 7.77, 10.586], [7.487, 4.775, 5.177], [0.604, 3.731, 7.734], [3.409, 4.463, 6.169], [5.507, 8.925, 7.012], [6.265, 3.812, 5.735], [6.397, 3.511, 11.238], [2.123, 7.758, 13.11], [0.049, 7.833, 8.032], [5.167, 4.853, 18.11], [2.859, 7.511, 6.631], [9.02, 6.323, 11.84], [9.984, 9.557, 6.031], [10.384, 2.529, 12.394], [9.77, 0.587, 6.523], [8.891, 3.594, 21.809], [1.898, 8.845, 21.816], [7.141, 10.259, 22.294], [3.641, 1.199, 23.823], [9.303, 1.79, 18.752], [3.656, 0.769, 18.352], [2.128, 3.536, 19.676], [5.393, 2.346, 23.397], [5.306, 10.074, 18.168], [4.278, 3.79, 15.349], [3.647, 8.89, 23.774], [0.292, 0.582, 18.36], [3.472, 6.922, 16.062], [1.894, 6.124, 22.006], [7.144, 6.45, 23.818], [0.193, 7.409, 19.991], [7.143, 5.009, 22.293], [1.894, 3.596, 21.812], [6.946, 2.183, 19.956], [5.396, 3.592, 21.81], [3.642, 10.258, 22.298], [0.119, 4.432, 19.866], [8.893, 8.843, 21.812], [7.021, 5.97, 18.342], [0.144, 6.45, 23.821], [5.392, 0.872, 22.009], [7.143, 1.2, 23.819], [10.313, 8.308, 15.713], [0.336, 5.926, 18.357], [7.085, 7.38, 19.897], [8.892, 2.347, 23.394], [3.644, 3.641, 23.768], [7.648, 3.878, 17.933], [1.895, 7.594, 23.398], [1.894, 0.873, 22.008], [0.142, 1.201, 23.821], [3.645, 6.448, 23.819], [1.734, 1.972, 18.4], [2.214, 4.81, 18.082], [3.683, 4.748, 20.22], [0.143, 10.26, 22.297], [3.644, 5.009, 22.293], [8.851, 8.355, 19.776], [5.6, 7.407, 17.866], [5.954, 3.81, 16.397], [3.683, 6.346, 17.964], [7.057, 4.822, 20.165], [7.005, 5.631, 16.15], [10.464, 5.145, 16.609], [5.394, 7.596, 23.394], [1.893, 2.346, 23.396], [0.142, 8.891, 23.772], [5.482, 8.711, 19.639], [9.288, 9.396, 18.079], [2.024, 9.864, 18.108], [8.893, 0.87, 22.006], [1.911, 8.582, 19.718], [5.392, 8.844, 21.81], [5.335, 3.403, 19.676], [7.248, 9.866, 20.076], [5.394, 6.121, 22.004], [8.175, 7.402, 14.367], [7.141, 8.892, 23.769], [7.842, 9.626, 16.011], [7.143, 3.643, 23.771], [1.741, 7.351, 17.966], [0.14, 3.642, 23.768], [0.143, 5.01, 22.294], [8.894, 7.596, 23.397], [8.894, 6.122, 22.007], [0.264, 10.057, 20.15], [8.525, 3.342, 19.689], [0.768, 0.043, 13.272], [1.823, 4.677, 15.09], [10.142, 8.029, 13.232], [1.785, 2.379, 14.367], [6.556, 7.691, 11.889], [3.691, 7.518, 19.64], [7.176, 0.893, 17.769], [10.456, 5.78, 14.071], [4.422, 1.566, 14.523], [6.332, 7.985, 15.128], [5.496, 9.647, 13.274], [10.325, 4.864, 12.377], [3.623, 10.022, 20.133], [9.048, 5.988, 15.503], [2.195, 8.903, 15.855], [10.348, 0.29, 16.395], [5.161, 2.288, 17.862], [3.538, 0.338, 16.212], [6.502, 2.103, 15.588]]}, "structure_after_r2SCAN": {"cell_angstrom": [10.5, 10.5, 29.0], "elements": "O O O O O O Si O Si Si Si O O O O O Si Si Si O O O O O O Si Si Si O O O Si O O O O Si O O O O Si O O O O Si Si O O Si Si O O Si O O O O O Si Si Si Si O O O Si O O O Si O O Hf O O Hf Hf Hf O O O Hf O O O O Hf O O O Hf O O Hf O O O O Hf O Hf O O Hf O O O O O O Hf Hf Hf O Hf Hf O O O Hf Hf O Hf O O O Hf O Hf O O O O O O O O Hf Hf O O Hf O Pm Pm O O O Pm O Pm Pm O Mg O Mg Pm O O O O", "tags": "0100011001001011101011011001110111101000011011110111000011000001101010102222111211211221221221212221112212222111221111111222111212112121212222111111111111111111111", "positions_angstrom": [[2.609, 7.785, 8.214], [6.826, 5.077, 11.674], [5.663, 5.964, 8.431], [4.306, 8.141, 6.266], [8.296, 1.01, 6.103], [4.086, 8.708, 11.147], [9.385, 2.262, 11.219], [8.242, 5.737, 7.426], [5.286, 4.387, 8.365], [1.386, 1.664, 13.06], [10.488, 8.053, 6.38], [6.395, 3.799, 7.356], [1.252, 2.014, 9.513], [2.153, 3.563, 5.646], [5.911, 3.675, 9.704], [1.272, 9.901, 9.265], [2.547, 4.885, 11.062], [8.825, 5.439, 5.94], [1.303, 8.29, 9.02], [3.838, 4.085, 7.703], [4.385, 1.306, 9.808], [3.385, 6.253, 11.095], [0.274, 1.742, 5.936], [7.82, 2.595, 11.5], [3.915, 2.629, 19.285], [6.728, 1.001, 6.433], [0.624, 3.317, 6.18], [5.598, 9.104, 11.68], [7.693, 6.849, 9.706], [9.741, 0.771, 10.648], [6.477, 1.127, 8.061], [5.55, 0.331, 9.202], [9.123, 7.128, 17.566], [6.232, 10.114, 10.504], [5.281, 2.705, 11.919], [6.797, 8.0, 7.45], [0.634, 3.525, 9.305], [1.538, 8.068, 5.862], [9.853, 0.628, 8.13], [2.889, 5.972, 6.191], [6.051, 10.086, 6.009], [2.844, 7.741, 11.555], [9.696, 3.421, 10.082], [4.785, 4.361, 5.286], [2.843, 1.711, 12.062], [3.441, 3.699, 10.428], [3.928, 2.281, 11.008], [0.315, 0.671, 9.406], [9.567, 6.902, 5.642], [1.281, 4.85, 9.985], [9.553, 9.93, 15.828], [7.542, 6.539, 11.294], [9.976, 4.324, 5.61], [4.895, 9.647, 8.33], [7.15, 6.618, 8.243], [6.222, 2.207, 5.449], [1.868, 4.605, 12.457], [1.44, 7.809, 10.576], [7.487, 4.775, 5.177], [0.604, 3.731, 7.734], [3.409, 4.463, 6.169], [5.507, 8.925, 7.012], [6.265, 3.812, 5.735], [6.518, 3.562, 11.197], [2.274, 7.971, 13.022], [0.049, 7.833, 8.032], [5.378, 5.318, 17.529], [2.859, 7.511, 6.631], [9.083, 6.431, 11.715], [9.984, 9.557, 6.031], [10.498, 2.53, 12.399], [9.77, 0.587, 6.523], [9.127, 4.019, 21.164], [2.134, 9.27, 21.171], [7.377, 10.684, 21.649], [3.877, 1.624, 23.178], [9.488, 2.191, 18.138], [3.864, 1.151, 17.748], [2.361, 3.962, 19.031], [5.629, 2.771, 22.752], [5.587, 10.561, 17.584], [4.334, 4.198, 14.902], [3.883, 9.315, 23.129], [0.497, 1.026, 17.695], [3.963, 7.589, 15.498], [2.13, 6.548, 21.361], [7.38, 6.875, 23.173], [0.419, 7.826, 19.359], [7.379, 5.434, 21.648], [2.13, 4.02, 21.167], [7.158, 2.592, 19.329], [5.632, 4.017, 21.165], [3.878, 10.683, 21.653], [0.37, 4.869, 19.265], [9.129, 9.268, 21.167], [7.249, 6.384, 17.783], [0.38, 6.874, 23.176], [5.628, 1.297, 21.364], [7.379, 1.625, 23.174], [10.542, 8.807, 15.198], [0.555, 6.354, 17.785], [7.332, 7.793, 19.322], [9.128, 2.772, 22.749], [3.88, 4.066, 23.123], [7.798, 4.245, 17.315], [2.131, 8.019, 22.753], [2.13, 1.298, 21.363], [0.378, 1.626, 23.176], [3.881, 6.873, 23.174], [1.949, 2.42, 17.745], [2.457, 5.238, 17.384], [3.891, 5.175, 19.573], [0.379, 10.685, 21.652], [3.88, 5.434, 21.648], [9.074, 8.792, 19.153], [5.912, 7.879, 17.277], [6.104, 4.252, 15.824], [3.925, 6.832, 17.32], [7.295, 5.232, 19.54], [7.14, 6.047, 15.598], [10.538, 5.325, 16.213], [5.63, 8.02, 22.749], [2.129, 2.771, 22.751], [0.378, 9.316, 23.127], [5.749, 9.164, 19.012], [9.567, 9.82, 17.486], [2.192, 10.288, 17.46], [9.129, 1.295, 21.361], [2.116, 9.022, 19.065], [5.628, 9.268, 21.165], [5.546, 3.818, 19.052], [7.51, 10.293, 19.433], [5.63, 6.546, 21.359], [8.378, 7.808, 14.022], [7.377, 9.317, 23.124], [7.966, 10.089, 15.546], [7.379, 4.068, 23.126], [1.967, 7.749, 17.284], [0.376, 4.067, 23.123], [0.379, 5.435, 21.649], [9.13, 8.02, 22.752], [9.13, 6.547, 21.362], [0.503, 10.5, 19.513], [8.741, 3.734, 19.063], [1.089, 0.114, 13.215], [1.876, 4.777, 14.882], [10.288, 8.188, 12.963], [1.923, 2.552, 14.283], [6.534, 7.731, 11.812], [3.928, 7.984, 18.969], [7.376, 1.406, 17.148], [10.672, 6.081, 13.795], [4.535, 2.002, 14.202], [6.462, 8.394, 14.879], [5.526, 9.754, 13.142], [10.429, 5.065, 12.189], [3.832, 10.447, 19.488], [9.161, 6.327, 15.139], [2.414, 9.278, 15.189], [10.361, 0.852, 15.78], [5.357, 2.72, 17.236], [3.77, 0.611, 15.671], [6.645, 2.545, 14.999]]}, "notes_on_the_results": {"known_limit": "Where our DFT code holds a lanthanide's 4f shell in the core, it uses pslibrary's PAW files with an added f projector. That projector was set by agreement with VASP, so a repeat in VASP isn't wholly independent. "}, "run_times": ["melt and quench of 2 cells with the learned potential PET-MAD, 64 runs (163 atoms): 2,687 to 6,973 s each on 4 vCPUs (AMD EPYC, Intel Xeon).", "r²SCAN relaxation in our DFT code, 128 runs (163 atoms): 160 to 1,145 s each on 16 vCPUs (AMD EPYC, Intel Xeon).", "HSE06 single point in our DFT code, 4 runs (163 atoms): 549 to 961 s each on 16 vCPUs (AMD EPYC, Intel Xeon)."]}